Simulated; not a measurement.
{"molecule": "Te(OEt)2", "what": "The cross section and rate for the ionisation of diethoxotellurium by electrons, with its polarisability, in the gas", "formula": "C4H10O2Te", "ligands": {"OEt": "ethoxo"}, "about": "Each species is calculated as one molecule in vacuum, in its lowest form found. Molecules are chosen to fill series, and some have never been made.", "series": ["The ions of M(OEt)2, in the gas", "The ions of Te(OEt)X, in the gas", "The ions of TeX2, in the gas", "The ions of TeH₂₋ₙ(OEt)ₙ, in the gas", "The ions of TeCl₂₋ₙ(OEt)ₙ, in the gas", "The ions of Te(OH)₂₋ₙ(OEt)ₙ, in the gas"], "method": {"structure": "The lowest form found of the neutral, a singlet, from starts that the learned potential OrbMol-v2 proposed. It was relaxed in ωB97X-D3(BJ), in PySCF.", "cross_section": "The binary-encounter-Bethe (BEB) model of Kim and Rudd (Phys. Rev. A 50, 3954), a formula with no fitted constant, on the binding and kinetic energies of Hartree–Fock orbitals from PySCF 2.15.1. Those are in def2-TZVP. The level with the largest share (93%) of the orbital that ωB97X-D3(BJ)'s ion lacks is moved to ωB97M-V's vertical ionisation energy, as is any that lies above that, and the others keep Hartree–Fock's energies, which are often too deep. The rates depend strongly on those levels, so they're rougher than the peak. It's the total over all the ions that a collision gives, but leaves out excitation followed by autoionisation. Orbitals of like energies are listed together. Atoms beyond Ne have that basis uncontracted, and SBKJC core potentials, after Huo and Kim (Chem. Phys. Lett. 319, 576). Ionisation from those cores is left out.", "on_G₀W₀'s_levels": "The same sum, on ωB97X-D3(BJ)'s orbitals in that basis, with their binding energies from PySCF's G₀W₀ (density-fitted, by analytic continuation), and with no level moved. Each estimates a band of the photoelectron spectrum, without spin–orbit coupling, though beyond about 20 eV a real band often breaks up into satellites. Levels that DFT puts deeper than 40 eV only keep DFT's energies, and are marked so. A level's make-up is Löwdin's, in the free atoms' orbitals.", "dipole_and_polarisability": "ωB97M-V without its VV10 term, in PySCF, with all electrons in x2c-TZVPPall and diffuse functions. The polarisability is the electronic part alone, from the dipole in small static fields."}, "checks_against_measurements": ["On 13 measured peak cross sections of main-group molecules (etchants, CO2 and halides of Si, Ga, Ge and Sn), BEB on Hartree–Fock's levels is off by a mean of 1.54 Å² (20.6%), and it misses the limits that were set beforehand (20% in values, 50% in their differences, and 85% of those with the right sign). Its mean signed error is -9.8%, and its largest is 3.71 Å². Its differences between related molecules are 38% off, and 10 of the 11 that are clearly not zero have the right sign. On those 13, BEB on G₀W₀'s levels is off by 22.7%, and misses the limits too. On 7 more (alcohols, oxides of nitrogen and C2H2), which are too few to judge, the two are off by 12.5% and 20.6%, or 16.1% and 19.5% with a rough value for SiMe4.", "The rates, and the cross sections away from the peak, aren't checked.", "On 240 measured photoelectron bands up to 20 eV, of 50 small closed-shell molecules with no metal (matched in order), G₀W₀ is off by a mean of 0.24 eV (1.6%) and at most 1.0 eV, which passes the limit of 3% that was set beforehand. On 58 measured first bands of closed shells, many with heavy atoms, G₀W₀ is off by a mean of 0.15 eV (1.3%) and at most 0.5 eV, which passes the limit of 3% that was set beforehand. Radicals' aren't checked.", "On 16 measured polarisabilities (of hydrides, halides, three metallocenes and OsO4), ωB97M-V is off by a mean of 0.31 Å³ (3.6%), which passes the limit of 6% that was set beforehand, as do its trends. It had no case like this one, so this counts as unchecked."], "vertical_ionisation_energy_eV": {"ωB97M-V": 8.15, "PBE0-D3(BJ)": 8.03, "r²SCAN-D4": 7.93, "B2GP-PLYP-D3(BJ)": 8.04, "CCSD(T)": 8.12}, "Hartree–Fock_orbitals_[binding_eV,kinetic_eV,electrons]": [[8.3, 17.8, 2, "moved to the ionisation energy"], [11.6, 46.5, 2], [11.9, 54.5, 2], [12.7, 39.7, 2], [12.8, 44.1, 2], [13.8, 30.4, 2], [14.3, 33.2, 4], [14.6, 35.7, 2], [15.7, 41.7, 4], [16.5, 34.0, 2], [17.2, 33.1, 2], [17.3, 37.9, 2], [18.0, 32.4, 2], [21.0, 31.4, 2], [22.6, 39.2, 2], [23.5, 32.9, 2], [27.4, 38.7, 4], [36.4, 67.7, 4], [306.0, 436.0, 8], [559.5, 794.5, 4]], "BEB_cross_section_Å²": {"10 eV": 0.565, "12 eV": 1.16, "15 eV": 2.69, "20 eV": 6.35, "30 eV": 12.0, "50 eV": 16.9, "70 eV": 18.0, "100 eV": 17.6, "200 eV": 14.1, "500 eV": 8.3, "1000 eV": 5.04}, "its_peak": {"eV": 76, "Å²": 18.0}, "BEB_rate_coefficient_for_Maxwellian_electrons_m³_per_s": {"kT = 2 eV": {"value": 6.8e-16, "with_the_methods'_highest_and_lowest_ionisation_energies": [6.8e-16, 7.7e-16]}, "kT = 3 eV": {"value": 4.3e-15, "with_the_methods'_highest_and_lowest_ionisation_energies": [4.3e-15, 4.7e-15]}, "kT = 5 eV": {"value": 2.5e-14, "with_the_methods'_highest_and_lowest_ionisation_energies": [2.5e-14, 2.6e-14]}, "kT = 10 eV": {"value": 1.2e-13, "with_the_methods'_highest_and_lowest_ionisation_energies": [1.2e-13, 1.3e-13]}}, "on_G₀W₀'s_levels": {"G₀W₀_levels_[binding_eV,kinetic_eV,electrons,make-up]": [[8.1, 20.4, 2, "88% Te 5p"], [10.4, 52.8, 2, "63% O 2p"], [10.4, 58.8, 2, "70% O 2p"], [11.6, 43.6, 4, "39% O 2p, 26% C 2p"], [13.2, 32.7, 4, "43% C 2p, 32% H 1s"], [13.5, 34.6, 4, "45% C 2p, 32% H 1s"], [14.3, 40.7, 4, "48% C 2p, 32% O 2p"], [15.2, 34.1, 2, "50% C 2p"], [15.9, 29.7, 2, "54% C 2p, 22% H 1s"], [15.9, 36.2, 2, "43% C 2p, 31% O 2p"], [16.5, 33.1, 2, "45% C 2p, 28% O 2p"], [19.1, 33.9, 2, "23% Te 5s, 22% H 1s"], [20.2, 40.7, 2, "32% C 2s, 31% H 1s"], [21.0, 31.7, 2, "29% Te 5s, 23% O 2p"], [24.0, 39.5, 4, "50% C 2s, 24% H 1s"], [30.6, 67.1, 4, "65% O 2s"], [280.1, 435.5, 8, "99% C 1s", "DFT's"], [523.1, 793.9, 4, "100% O 1s", "DFT's"]], "BEB_cross_section_Å²": {"10 eV": 0.568, "12 eV": 1.43, "15 eV": 3.53, "20 eV": 7.95, "30 eV": 14.3, "50 eV": 19.5, "70 eV": 20.5, "100 eV": 19.9, "200 eV": 15.8, "500 eV": 9.24, "1000 eV": 5.59}, "its_peak": {"eV": 73, "Å²": 20.5}, "BEB_rate_coefficient_for_Maxwellian_electrons_m³_per_s": {"kT = 2 eV": 8.1e-16, "kT = 3 eV": 5.3e-15, "kT = 5 eV": 3.1e-14, "kT = 10 eV": 1.5e-13}, "agreement": "Its first level, at 8.06 eV, is 1% below ωB97M-V's vertical ionisation energy without its spin–orbit shift. Its peak is 14% above that on Hartree–Fock's levels, and its rate at kT = 3 eV is 23% above theirs."}, "in_ωB97M-V": {"dipole_moment_D": 0.05, "mean_polarisability_Å³": 14.7}, "atoms_in_ωB97X-D3(BJ)_Å": "Te 0.000 0.000 0.000; C -1.372 2.555 -2.060; C 0.039 1.994 -2.111; O 0.071 0.586 -1.846; H -1.805 2.438 -1.054; H -2.022 2.031 -2.776; H -1.365 3.628 -2.314; H 0.693 2.527 -1.397; H 0.472 2.117 -3.117; C -3.044 -0.935 -1.595; C -2.713 -1.021 -0.115; O -1.909 0.080 0.324; H -3.557 0.012 -1.820; H -2.128 -0.983 -2.204; H -3.703 -1.768 -1.888; H -3.632 -0.980 0.494; H -2.203 -1.975 0.113", "run_times": ["ωB97X-D3(BJ) relaxations of a neutral species, with its vibrations, and its single points in four functionals and with spin–orbit coupling, and its ions at that structure, its Hartree–Fock orbitals and its dipole in small fields, in PySCF (17 atoms): 514 s on 8 vCPUs (AMD EPYC).", "ωB97X-D3(BJ) single points of a neutral and its cation, with the neutral's Hartree–Fock orbitals and G0W0 levels, in PySCF (17 atoms): 101 s on 8 vCPUs (Intel Xeon)."]}